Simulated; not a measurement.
{"kind": "the pinning of a ferroelectric domain wall by a point defect", "material": "ZrO₂", "phase": "the polar orthorhombic phase (Pca2₁), with its long axis a, its polar and spacer layers of oxygen stacked along b, and its polar axis c. Its non-polar parent is taken as the cubic fluorite", "condition": "on its own relaxed lattice", "wall": "180° wall on (100), with the tetragonal pattern kept and the polar layers in register", "domains": "B is A under the operation (−a,b,−c) about a cation's site of the cubic fluorite. The tetragonal pattern is the oxygen columns' alternating shift along a.", "route": "As the wall moves, each oxygen stays within its own tetrahedron of cations.", "defect": "Si in place of Zr, neutral", "site": "at (0, 0, 0) of the non-polar parent's cell", "method": "Plane-wave PAW DFT at 0 K, with no applied field and no zero-point energy, in our DFT code, whose builds are named with the runs below. The main method is r²SCAN+rVV10, on whose forces the structures were relaxed. The periodic cell has 192 sites and two walls, and is 42 Å long. Its vectors are held at the clean cell's, midway through a step. The defect repeats every 7.2 Å along the wall, one to 51 Å², and every energy is for that area. One wall was put at 6 places, 2.6 Å apart. At each, the defect began on its own site, wherever the switching had carried that, and its diffusion wasn't searched. Deep in a domain the defect lies 11.9 Å or more from either wall. Each time DFT relaxed it, the learned potential PET-MAD then relaxed 11 shaken copies, and DFT tried the lowest other forms that it found, and those from the wall's other places, if any. PET-MAD also relaxed up to 10 starts each time with one nearby oxygen moved by about 1 Å. DFT tried up to three low forms from those, and any like forms from the other places, short of a hop, which lowered 1 of the 8 structures, by up to 0.64 eV. At its lowest place, the host's moves and any empty site count from a clean cell whose wall lies only about there, which can shift them by 0.1 Å or more. A climbing elastic band joins each place to the next. It began on the clean wall's path, and on another too where PET-MAD found a lower one from other orders of the moving rows. The values in r²SCAN, PBEsol, LDA and HSE06 are single points on the main method's structures, stretched to each one's own lattice, which tend to agree better than separate relaxations would. Our DFT code's energies are on a shifted 2×2×1 k-mesh, at a cutoff of 540 eV (510 in HSE06). Its search for lower electronic states was on for each of those points, which were closed shells, without spin.", "numerical_checks": "For 55 cases in AlN, GaN and ZnO, a cell of 1.5 or 2 times the area, with longer columns, changed 54 bindings by 0.012 eV on average (7% of their mean size, and 0.15 eV at most, though some under 0.04 eV rose by half or more), and one by 0.22 eV, or 46% (GaN's N vacancy with a charge of +3, which took another form in the wider cell). But the barrier through the defect, less the clean wall's, fell in 46 of the 47 that have one, on average by about 100% of its mean size, and in nine enough to change its sign. For three defects in PbTiO₃, at 2.25 times the area, those two changes were 27% and 87%. For six at HfO₂'s Pbca wall, at twice the area, they were 7% and 104%, and for a charged vacancy the second changed sign. At another of HfO₂'s (010) walls three bindings fell by 8 to 38%, most for a charged vacancy that had held the wall partway through a step. So barriers, and such bindings, hold only for the cell that is named. Other walls of fluorites, and the niobates, hadn't been compared so. In 16 cases VASP's bindings on the same structures differed by 4% on average. Three times as many shaken copies changed none of 15 defects in AlN, HfO₂ and PbTiO₃ by over 1 meV, but shakes can miss a lower form altogether. Only fluorites can have had such starts, and the method says if they did. ", "series": ["The 180° wall on (100), with the tetragonal pattern kept and the polar layers in register, moving so that each oxygen stays within its own tetrahedron of cations, in ZrO₂, on its own relaxed lattice, with a defect at (0, 0, 0) of the non-polar parent's cell, in a supercell of 192 sites, changing the defect", "The 180° wall on (100), with the tetragonal pattern kept and the polar layers in register, moving so that each oxygen stays within its own tetrahedron of cations, with Si in place of a cation, neutral, at (0, 0, 0) of the non-polar parent's cell, in a supercell of 192 sites, changing the crystal"], "lab_check": "No measured wall energy, barrier or binding energy was found for HfO₂ or ZrO₂, so these values are unchecked. Of the first twelve 180° walls calculated in Hf₀.₅Zr₀.₅O₂, the main method's lowest is the one that is locally Pbca, which is the one that has been imaged (PMC8814215). That is a weak test, since earlier calculations agree. A preprint's line scans find more La at two of HfO₂'s walls than in the domains (arXiv:2603.15041), and our mark, set beforehand, was that La paired with a vacancy binds by over 0.05 eV at more than half of the walls. It does so at four of the six that were calculated, one of them by only 0.07 eV, and the other two give no binding, since the vacancy hops. That too is weak, as it tests only a sign, and our rule for telling a hop was settled after those runs.", "doubts": ["The defect's own distortion blurs where the wall lies, so the wall's places are only numbered, as the bands join them. A wall can slide as it relaxes, and several starts can end as one, so the numbered places needn't be those where it was put, nor evenly spaced.", "A free wall's step shifts one domain by 0.6 Å against the other. The fixed cell hinders that, which favours places midway through a step.", "Some of these results are doubtful; see the notes after them."], "frame": "The wall lies in the xy plane, with the domain A above it and B below, and a step moves it upwards, so that B grows. From the non-polar parent, A's cations are shifted against its anions towards +x, and B's towards −x, and at a 90° wall both towards +z as well. A row is a line of atoms along x.", "meanings": "The binding energy is how far the lowest of the wall's places lies below the defect deep in the domain that it prefers. It's about zero or negative for a defect that repels the wall.", "binding_energy_eV": {"r²SCAN+rVV10": 0.414, "r²SCAN": 0.32, "PBEsol": 0.376, "LDA": 0.498, "HSE06": 0.262}, "clean_wall's_barrier_eV": {"r²SCAN+rVV10": 0.171, "r²SCAN": 0.182, "PBEsol": 0.198, "LDA": 0.186, "HSE06": 0.21}, "from_the_last_filled_level_to_the_first_empty_one_on_the_k-mesh_deep_in_A_deep_in_B_and_at_the_lowest_place_eV": {"r²SCAN+rVV10": [4.39, 4.19, 4.4], "HSE06": [5.54, 5.31, 5.55], "with_the_walls_and_no_defect": {"r²SCAN+rVV10": 4.37, "HSE06": 5.52}}, "structure_in_r²SCAN+rVV10": {"about": "The atoms within 3.9 Å of the defect at the lowest of the wall's places, in Å from it.", "atoms": ["Si 0.000 0.000 0.000", "O 1.042 -0.996 -0.850", "O -1.043 -0.995 0.850", "O 0.982 0.980 0.958", "O -0.981 0.980 -0.958", "O 1.513 1.483 -1.602", "O -1.512 1.483 1.603", "O -1.506 -1.545 -1.702", "O 1.506 -1.546 1.702", "Zr -2.470 -0.042 2.528", "Zr 2.472 -0.040 -2.528", "Zr -0.032 2.429 -2.600", "Zr 0.033 2.428 2.601", "Zr 2.522 -2.531 0.094", "Zr -2.522 -2.531 -0.093", "Zr 2.560 2.530 -0.093", "Zr -2.560 2.530 0.094", "Zr -2.613 -0.050 -2.535", "Zr 2.614 -0.051 2.535", "Zr -0.080 -2.644 -2.654", "Zr 0.081 -2.647 2.657"]}, "notes_on_the_results": {"doubts": ["Deep in A the defect shifted 1 of the rows beside it by over a third of a reversal.", "Deep in B the search also found a form that is 1.20 eV lower in r²SCAN+rVV10. It isn't counted, since an atom had hopped or too much of the host had moved, so the form that is counted is only metastable.", "The clean barrier in this cell is 16% below that of the same wall in its narrowest cell, for equal areas.", "At its lowest place the wall is partway through a step. Holding it there costs more for a larger area, so the binding depends on the defects' spacing.", "Band 1 has a well on its way. Between its images the highest climbs, upwards and downwards, are 0.89 and 0.29 eV in r²SCAN+rVV10, while the other values count only its top and its ends."]}, "run_times": ["r²SCAN+rVV10 relaxation of the unit cell in our DFT code, with starts or steps proposed by the learned potential PET-MAD, and its Berry phases (12 atoms): 42 s on 8 vCPUs (AMD EPYC).", "r²SCAN+rVV10 relaxations and elastic bands of a clean wall in our DFT code, with starts or steps proposed by the learned potential PET-MAD and a rough term for long-range fields (96 atoms): 1,447 s on 16 vCPUs (Intel Xeon).", "r²SCAN+rVV10 single points in our DFT code, with a search for lower electronic states, 3 runs (96 to 192 atoms): 951 to 3,712 s each on 16 vCPUs (Intel Xeon).", "r²SCAN+rVV10 relaxations and elastic bands of the clean wall in the defect's cell, in our DFT code, with starts or steps proposed by the learned potential PET-MAD (192 atoms): 2,774 s on 32 vCPUs (Intel Xeon).", "r²SCAN+rVV10 relaxations of the defect with the wall at one place, in our DFT code, with starts or steps proposed by the learned potential PET-MAD, 8 runs (192 atoms): 254 to 724 s each on 16 vCPUs (AMD EPYC, Intel Xeon).", "r²SCAN+rVV10 relaxations in our DFT code, where the defect's forms at the wall's places differed, from each other's, 9 runs (192 atoms): 4 to 2,957 s each on 16 vCPUs (AMD EPYC, Intel Xeon).", "a search by the learned potential PET-MAD for forms of the defect with one anion moved far, and r²SCAN+rVV10 relaxations in our DFT code of any low ones, 8 runs (192 atoms): 84 to 224 s each on 16 vCPUs (AMD EPYC, Intel Xeon).", "r²SCAN+rVV10 elastic bands of one step of the wall, in our DFT code, with starts or steps proposed by the learned potential PET-MAD (192 atoms): 2,433 s on 16 vCPUs (AMD EPYC).", "r²SCAN relaxation of the unit cell in our DFT code, with starts or steps proposed by the learned potential PET-MAD, and its Berry phases (12 atoms): 49 s on 8 vCPUs (AMD EPYC).", "r²SCAN single points in our DFT code, with a search for lower electronic states, 2 runs (192 atoms): 1,341 to 1,492 s each on 16 vCPUs (Intel Xeon).", "PBEsol relaxation of the unit cell in our DFT code, with starts or steps proposed by the learned potential PET-MAD, and its Berry phases (12 atoms): 51 s on 8 vCPUs (AMD EPYC).", "PBEsol single points in our DFT code, with a search for lower electronic states, 2 runs (192 atoms): 254 to 274 s each on 16 vCPUs (AMD EPYC, Intel Xeon).", "LDA relaxation of the unit cell in our DFT code, with starts or steps proposed by the learned potential PET-MAD, and its Berry phases (12 atoms): 42 s on 8 vCPUs (AMD EPYC).", "LDA single points in our DFT code, with a search for lower electronic states, 2 runs (192 atoms): 170 to 853 s each on 16 vCPUs (AMD EPYC, Intel Xeon).", "HSE06 relaxation of the unit cell in our DFT code, with starts or steps proposed by the learned potential PET-MAD (12 atoms): 51 s on 8 vCPUs (AMD EPYC).", "HSE06 single points in our DFT code, with a search for lower electronic states, 2 runs (192 atoms): 2,418 to 2,935 s each on 32 vCPUs (AMD EPYC)."]}